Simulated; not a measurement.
{"formula": "Th2O(PO4)2", "space_group": "Cmce", "property": "lattice thermal conductivity", "of": {"temperature_K": 300}, "method": {"name": "the phonons' Boltzmann equation with three-phonon, four-phonon and isotope scattering, and wave-like tunnelling between branches, on forces from r²SCAN", "program": "The DFT code, and phono3py 4.13, with our own scripts for the force constants, the four-phonon rates and the isotopes' scattering", "known_error": "In our test of r²SCAN near 300 K on 44 crystals that are bonded in three dimensions, it lay typically 13% above single crystals' measured values and 50% above polycrystals', and one in ten was off by a factor of 2. Our first tests had four-phonon rates from the quartic constants alone. With this record's method, on r²SCAN's or r²SCAN+rVV10's forces from the DFT code, 68 crystals' conductivities near 300 K lay a median of 12% above their measured values, and missed them by a factor of 1.3 on average. Most of those have no molecular ion."}, "notes": ["The crystal is taken as perfectly ordered, and any mixing of its elements on one kind of site, as in a solid solution, would usually lower the conductivity, and greatly if their masses differ widely.", "The conductivity is a mean over directions, for the perfect lattice as it is at 0 K, whether or not that survives to this temperature.", "The force constants were fitted to the forces in 54 randomly displaced supercells, with Born charges found by perturbation theory with r²SCAN.", "The strongest bonds set the cubic forces' share, which says little of a loosely held atom.", "The carriers' medians are weighted by the heat that each mode carries, and that of the free path needn't be the product of the other two. These medians follow whichever modes still carry the heat, so more scattering can raise them.", "Branches are counted from the lowest at each wavevector.", "The phonons' mesh has 210 wavevectors, and a listed mode's share of the heat is that of all its equivalent wavevectors together. The modes nearest Γ also stand for the longer waves that the mesh misses, so their shares, and those of the lowest frequencies, depend on the mesh.", "Tunnelling between branches is in the conductivity, and is left out of the shares of the heat and of the medians.", "An element's sites are numbered in the order in which the structure lists them.", "Wavevectors q are in the reciprocal axes of the conventional cell.", "The vibrations are calculated without spin–orbit coupling, which can shift them with such heavy atoms.", "The remaining notes are on the crystal's structure and ground state.", "The gap in r²SCAN is typically 20 to 30% too narrow, by our tests."], "structure": {"cell": {"a": 7.219, "b": 9.266, "c": 12.915}, "sites": [["Th", "8f", 0, 0.2072, 0.0725], ["P", "8f", 0, 0.1104, 0.3595], ["O", "4a", 0, 0, 0], ["O", "8f", 0, 0.0519, 0.6236], ["O", "8f", 0, 0.1462, 0.2448], ["O", "16g", 0.167, 0.1822, 0.416]], "relaxed_in": "r²SCAN", "starting_structure": "a calculated one from the Materials Project"}, "values": {"conductivity_W_per_m_K": 3.0, "conductivity_by_axis_W_per_m_K": {"a": 4.1, "b": 2.5, "c": 2.3}, "isotopically_pure_conductivity_W_per_m_K": 3.0, "conductivity_in_100_nm_grains_W_per_m_K": 2.2, "conductivity_by_axis_within_one_100_nm_grain_W_per_m_K": {"a": 2.9, "b": 1.9, "c": 1.8}, "frequency_below_which_heat_is_carried_in_100_nm_grains_cm-1": {"50%": 55, "90%": 237}, "percent_of_heat_by_the_lowest_three_branches_in_100_nm_grains": 54, "lattice_thermal_diffusivity_mm2_per_s": 1.7, "isochoric_heat_capacity_MJ_per_m3_K": 1.74, "heat_carriers": {"median_free_path_nm": 22, "median_speed_km_per_s": 2.3, "median_lifetime_ps": 7.6, "percent_of_heat_capacity_that_carries_half_the_heat": 1.0}, "frequency_below_which_heat_is_carried_cm-1": {"50%": 46, "90%": 163}, "percent_of_heat_by_frequency_cm-1": {"0 to 100": 84, "100 to 200": 8, "200 to 300": 2, "300 to 400": 1, "400 to 500": 0, "500 to 600": 1, "over 600": 4}, "percent_of_heat_by_branch": {"1": 25, "2": 23, "3": 17, "4": 8, "5": 6, "6": 2, "7 to 78": 19}, "modes_that_carry_the_most_heat": [{"branch": 3, "at": "q = (1/7, 1/5, 1/3)", "equivalent_wavevectors": 8, "frequency_cm-1": 42, "speed_km_per_s": 4.1, "lifetime_ps": 14, "percent_of_heat": 4.8}, {"branch": 2, "at": "q = (1/7, 0, 0)", "equivalent_wavevectors": 2, "frequency_cm-1": 15, "speed_km_per_s": 2.3, "lifetime_ps": 130, "percent_of_heat": 3.5}, {"branch": 1, "at": "q = (1/7, 0, 0)", "equivalent_wavevectors": 2, "frequency_cm-1": 12, "speed_km_per_s": 1.9, "lifetime_ps": 170, "percent_of_heat": 3.1}, {"branch": 1, "at": "q = (1/7, 1/5, 0)", "equivalent_wavevectors": 4, "frequency_cm-1": 23, "speed_km_per_s": 2.4, "lifetime_ps": 48, "percent_of_heat": 2.8}, {"branch": 3, "at": "q = (1/7, 0, 0)", "equivalent_wavevectors": 2, "frequency_cm-1": 42, "speed_km_per_s": 6.0, "lifetime_ps": 13, "percent_of_heat": 2.4}, {"branch": 3, "at": "q = (1/7, 0, 1/3)", "equivalent_wavevectors": 4, "frequency_cm-1": 40, "speed_km_per_s": 3.7, "lifetime_ps": 15, "percent_of_heat": 2.3}, {"branch": 1, "at": "q = (1/7, 0, 1/3)", "equivalent_wavevectors": 4, "frequency_cm-1": 24, "speed_km_per_s": 2.1, "lifetime_ps": 42, "percent_of_heat": 2.2}, {"branch": 1, "at": "q = (0, 1/5, 0)", "equivalent_wavevectors": 2, "frequency_cm-1": 13, "speed_km_per_s": 1.7, "lifetime_ps": 130, "percent_of_heat": 2.2}], "heat_capacity_weighted_anharmonic_linewidth_percent_of_frequency": 2.5, "cubic_forces_at_classical_thermal_displacements_percent_of_harmonic": 13, "four_phonon_percent_of_heat_carrying_phonons_scattering": 13, "tunnelling_percent_of_conductivity": 10}, "ground_state": {"method": "r²SCAN", "program": "dft", "energy_above_hull_meV_per_atom": 9, "magnetic_order": "none"}, "notes_on_the_results": {"notes": ["The isotopes' scattering is by Tamura's formula, with each atom's density of modes from our own sum over 12,820 wavevectors, in place of phono3py's widths.", "The four-phonon rates are our own sum of the golden rule. Beside the quartic constants, their amplitude has the cubic ones in second order, which cancel much of the quartic term where stiff bonds swing.", "Resonances, which the three-phonon rates already count, are subtracted from the four-phonon ones, and a rate that then falls below zero is set to zero.", "The conductivity along c may not be converged, since the mesh of phonons has no more wavevectors along c than the coarser one that checks it.", "The value along b is rough, since in the relaxation-time approximation it changes by 34% between a coarser mesh of phonons and this one.", "The conductivity would be 15% higher without four-phonon scattering, and unchanged in the relaxation-time approximation.", "Our own correction for the longest sound waves, which phono3py's mesh samples poorly, gives 13% of the conductivity.", "The grains' walls are taken to scatter every phonon. The conductivity in grains includes 0.30 W/(m K) of tunnelling, which was calculated again with the walls' scattering added to the modes' widths. The values by axis within one grain include tunnelling.", "Tunnelling isn't calculated again for the mean values without four-phonon scattering and with one isotope of each element, but is held at 0.29 W/(m K).", "By the fitted force constants, the lowest optical mode at Γ is 33 cm⁻¹, moving the atoms mostly along a, with 62% of its kinetic energy on Th and 29% on O (16% on O2 and 13% on O4); and the lowest mode of the waves that double the cell, at q = (0, 0, 1/2), is 25 cm⁻¹, moving the atoms mostly along a, with 68% of its kinetic energy on Th and 22% on O. Under 40 cm⁻¹ the fit can be off by tens of cm⁻¹, and can hide a weak instability. A mode can be low because its atoms are heavy, so these shares needn't show which atom is held most loosely.", "A separate calculation of its harmonic spectrum, by frozen waves, found no imaginary mode at its own wavevectors."]}, "run_times": {"this_property": ["Drawing of randomly displaced supercells: 2 s on 4 vCPUs (Intel Xeon).", "r²SCAN single point, 52 runs: from 11 s (104 atoms, 2 k-points) to 68 s (130 atoms, 6 k-points) on 16 vCPUs (AMD EPYC), summing to 17 min.", "r²SCAN single point, 6 runs (78 atoms, 2 k-points): 24 to 33 s each on 4 vCPUs (AMD EPYC), summing to 2.8 min.", "r²SCAN DFPT permittivity and Born charges with their ground state (26 atoms, 24 k-points, further k-points of its own for the field's response): 20 s on 16 vCPUs (AMD EPYC).", "phono3py and our own script, phonon Boltzmann transport with three-phonon scattering and randomly sampled four-phonon processes, after a fit of force constants to given forces (26 atoms, 210 three-phonon q-points): 13 min on 16 vCPUs (AMD EPYC).", "Together these used 8.4 vCPU-hours."]}}